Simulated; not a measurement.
{"material": "amorphous Zr₀.₉La₀.₁O₁.₆₇N₀.₁₉ on GaN", "family": "amorphous insulators on GaN and silicon carbide", "design": {"channel": "GaN", "host": "Zr", "guest": "La", "share": 0.1, "nitrogen": 0.1}, "what": "one periodic stack of amorphous Zr₀.₉La₀.₁O₁.₆₇N₀.₁₉ and GaN(0001), with two interfaces", "formula": "Ga120La4Zr33H18N128O69", "method": "Quenched from the melt with the learned potential PET-MAD, and partly relaxed in r²SCAN with the channel's inner planes held. The barriers use this stack's line-up, HSE06 edges for the channel, and dielectric-dependent PBE0 edges for the vibrating glass. The channel is two mirrored halves, whose backs are capped with hydrogen and face each other across a gap.", "check_against_measurements": {"summary": "Barriers for holes were compared with 18 photoemission values from three groups, mostly of simple oxides on GaN. A change of insulator within one group's values was 0.63 eV off, against 1.03 eV for predicting no change, but among the metal oxides alone it was hardly better than predicting no change. Barriers for electrons failed the same check (1.6 eV off, no better than no change), and oxynitrides, the interface's own dipole and the other properties are unchecked.", "properties": {"barrier for holes": {"bar": "missed, with an error in a change of 0.63 eV, where 0.5 was allowed and predicting no change gives 1.03", "least_change_taken_as_resolved": "0.65 eV"}}, "failed": {"barrier for electrons": "an error in a change of 1.63 eV, against a bar of 0.50 and 1.60 for predicting no change"}}, "known_limit": "Against 12 measured cases on GaN and SiC, ten of this method's conduction edges were within about 0.8 eV, as often high as low. MgO's was about 3 eV too low, and that of an oxide of Al and Ti 1.5 eV too high. So a change in the barrier for electrons between insulators was no better than predicting none.", "caveats": ["By our own rule, a cell is partly crystallised if its cations' strongest Bragg peak is over half a perfect crystal's. Glassy ones have 0.15 to 0.4 of it, and some lie between.", "The hybrid's gaps of these glasses can miss those of real films by about 2 eV either way. Silica's is 9.9 eV against a measured 8.9 (Afanas'ev and Stesmans, 2000), and MgO's barriers on GaN are 2.3 eV for holes and 0.1 for electrons, against a measured 1.2 and 2.8 (Supardan and colleagues, 2019)."], "against_photoemission": "This very pair wasn't compared. In the check's ZrO₂ on GaN, the insulator's conduction edge over the channel's valence edge is 0.32 eV below one group's measured value, and the barrier for holes is 0.75 eV above one group's measured value. Nitrogen moves the valence edge, and this design may miss by another amount.", "quench_ps": 13.8, "partly_crystallised": false, "strongest_bragg_peak_of_the_cations": 0.37, "barriers_ev": {"electrons": 1.389, "holes": 0.363}, "r2scan_gap_at_one_k_point_ev": 1.8, "largest_force_left_ev_angstrom": 0.111, "structure_from_learned_potential": {"lattice_angstrom": [[9.567, 5.524, 0.0], [-9.567, 5.524, 0.0], [0.0, 0.0, 44.829]], "sites_fractional": [["Ga", 0.9974, 0.5038, 0.6284], ["Ga", 0.1695, 0.8354, 0.6238], ["Ga", 0.9998, 0.9967, 0.6248], ["Ga", 0.1658, 0.3303, 0.6245], ["Ga", 0.3343, 0.6681, 0.627], ["Ga", 0.3316, 0.1684, 0.6258], ["Ga", 0.501, 0.5033, 0.6258], ["Ga", 0.6686, 0.8372, 0.6255], ["Ga", 0.5003, 0.0034, 0.6247], ["Ga", 0.6648, 0.3351, 0.6263], ["Ga", 0.8302, 0.6667, 0.6243], ["Ga", 0.8382, 0.1742, 0.6253], ["N", 0.1678, 0.6664, 0.6122], ["N", 0.335, 0.0039, 0.6113], ["N", 0.1657, 0.1647, 0.6107], ["N", 0.3321, 0.5013, 0.6122], ["N", 0.4989, 0.8347, 0.6119], ["N", 0.4984, 0.3352, 0.612], ["N", 0.6657, 0.6706, 0.6109], ["N", 0.8354, 0.0039, 0.6119], ["N", 0.6675, 0.1695, 0.6116], ["N", 0.8307, 0.4994, 0.6115], ["N", 0.001, 0.8316, 0.6105], ["N", 0.0029, 0.3399, 0.6119], ["Ga", 0.1665, 0.6656, 0.5684], ["Ga", 0.3335, 0.0008, 0.5676], ["Ga", 0.1667, 0.1663, 0.5675], ["Ga", 0.3333, 0.5005, 0.5683], ["Ga", 0.4996, 0.833, 0.568], ["Ga", 0.5001, 0.3337, 0.5682], ["Ga", 0.6666, 0.6672, 0.5677], ["Ga", 0.8336, 0.0005, 0.5681], ["Ga", 0.6669, 0.1674, 0.568], ["Ga", 0.8333, 0.4996, 0.5682], ["Ga", 0.0001, 0.833, 0.5674], ["Ga", 0.0004, 0.3347, 0.5682], ["N", 0.0, 0.5, 0.5537], ["N", 0.1667, 0.8333, 0.5537], ["N", 0.0, 0.0, 0.5537], ["N", 0.1667, 0.3333, 0.5537], ["N", 0.3333, 0.6667, 0.5537], ["N", 0.3333, 0.1667, 0.5537], ["N", 0.5, 0.5, 0.5537], ["N", 0.6667, 0.8333, 0.5537], ["N", 0.5, 0.0, 0.5537], ["N", 0.6667, 0.3333, 0.5537], ["N", 0.8333, 0.6667, 0.5537], ["N", 0.8333, 0.1667, 0.5537], ["Ga", 0.0, 0.5, 0.51], ["Ga", 0.1667, 0.8333, 0.51], ["Ga", 0.0, 0.0, 0.51], ["Ga", 0.1667, 0.3333, 0.51], ["Ga", 0.3333, 0.6667, 0.51], ["Ga", 0.3333, 0.1667, 0.51], ["Ga", 0.5, 0.5, 0.51], ["Ga", 0.6667, 0.8333, 0.51], ["Ga", 0.5, 0.0, 0.51], ["Ga", 0.6667, 0.3333, 0.51], ["Ga", 0.8333, 0.6667, 0.51], ["Ga", 0.8333, 0.1667, 0.51], ["N", 0.1667, 0.6667, 0.4957], ["N", 0.3333, 1.0, 0.4957], ["N", 0.1667, 0.1667, 0.4957], ["N", 0.3333, 0.5, 0.4957], ["N", 0.5, 0.8333, 0.4957], ["N", 0.5, 0.3333, 0.4957], ["N", 0.6667, 0.6667, 0.4957], ["N", 0.8333, 1.0, 0.4957], ["N", 0.6667, 0.1667, 0.4957], ["N", 0.8333, 0.5, 0.4957], ["N", 0.0, 0.8333, 0.4957], ["N", 1.0, 0.3333, 0.4957], ["Ga", 0.1667, 0.6667, 0.4521], ["Ga", 0.3333, 1.0, 0.4521], ["Ga", 0.1667, 0.1667, 0.4521], ["Ga", 0.3333, 0.5, 0.4521], ["Ga", 0.5, 0.8333, 0.4521], ["Ga", 0.5, 0.3333, 0.4521], ["Ga", 0.6667, 0.6667, 0.4521], ["Ga", 0.8333, 1.0, 0.4521], ["Ga", 0.6667, 0.1667, 0.4521], ["Ga", 0.8333, 0.5, 0.4521], ["Ga", 0.0, 0.8333, 0.4521], ["Ga", 1.0, 0.3333, 0.4521], ["N", 0.0, 0.5, 0.4378], ["N", 0.1667, 0.8333, 0.4378], ["N", 0.0, 0.0, 0.4378], ["N", 0.1667, 0.3333, 0.4378], ["N", 0.3333, 0.6667, 0.4378], ["N", 0.3333, 0.1667, 0.4378], ["N", 0.5, 0.5, 0.4378], ["N", 0.6667, 0.8333, 0.4378], ["N", 0.5, 0.0, 0.4378], ["N", 0.6667, 0.3333, 0.4378], ["N", 0.8333, 0.6667, 0.4378], ["N", 0.8333, 0.1667, 0.4378], ["Ga", 0.0, 0.5, 0.3941], ["Ga", 0.1667, 0.8333, 0.3941], ["Ga", 0.0, 0.0, 0.3941], ["Ga", 0.1667, 0.3333, 0.3941], ["Ga", 0.3333, 0.6667, 0.3941], ["Ga", 0.3333, 0.1667, 0.3941], ["Ga", 0.5, 0.5, 0.3941], ["Ga", 0.6667, 0.8333, 0.3941], ["Ga", 0.5, 0.0, 0.3941], ["Ga", 0.6667, 0.3333, 0.3941], ["Ga", 0.8333, 0.6667, 0.3941], ["Ga", 0.8333, 0.1667, 0.3941], ["N", 0.1667, 0.6667, 0.3799], ["N", 0.3333, 1.0, 0.3799], ["N", 0.1667, 0.1667, 0.3799], ["N", 0.3333, 0.5, 0.3799], ["N", 0.5, 0.8333, 0.3799], ["N", 0.5, 0.3333, 0.3799], ["N", 0.6667, 0.6667, 0.3799], ["N", 0.8333, 1.0, 0.3799], ["N", 0.6667, 0.1667, 0.3799], ["N", 0.8333, 0.5, 0.3799], ["N", 0.0, 0.8333, 0.3799], ["N", 1.0, 0.3333, 0.3799], ["H", 0.3333, 1.0, 0.3571], ["H", 0.1667, 0.1667, 0.3571], ["H", 0.3333, 0.5, 0.3571], ["H", 0.5, 0.8333, 0.3571], ["H", 0.6667, 0.6667, 0.3571], ["H", 0.6667, 0.1667, 0.3571], ["H", 0.8333, 0.5, 0.3571], ["H", 0.0, 0.8333, 0.3571], ["H", 1.0, 0.3333, 0.3571], ["Ga", 0.0008, 0.5028, 0.0], ["Ga", 0.165, 0.8325, 0.998], ["Ga", 0.9985, 0.9991, 0.9989], ["Ga", 0.1645, 0.3347, 0.9999], ["Ga", 0.3361, 0.6667, 0.0003], ["Ga", 0.3324, 0.1678, 0.0093], ["Ga", 0.5006, 0.4992, 0.0012], ["Ga", 0.6665, 0.8331, 0.0009], ["Ga", 0.5021, 0.9966, 0.0005], ["Ga", 0.6622, 0.3255, 0.0003], ["Ga", 0.83, 0.6618, 0.9994], ["Ga", 0.8327, 0.1645, 0.9996], ["N", 0.1697, 0.6701, 0.0141], ["N", 0.3329, 0.999, 0.0135], ["N", 0.1651, 0.1681, 0.0148], ["N", 0.3327, 0.4971, 0.0145], ["N", 0.4994, 0.8311, 0.0154], ["N", 0.5, 0.3338, 0.0159], ["N", 0.6674, 0.6664, 0.0145], ["N", 0.8334, 0.999, 0.0145], ["N", 0.6666, 0.1632, 0.0147], ["N", 0.8299, 0.4948, 0.014], ["N", 0.9982, 0.8316, 0.0131], ["N", 0.9974, 0.3334, 0.014], ["Ga", 0.1673, 0.6672, 0.0576], ["Ga", 0.3331, 0.9972, 0.0586], ["Ga", 0.1641, 0.167, 0.0589], ["Ga", 0.3331, 0.4997, 0.058], ["Ga", 0.5, 0.8326, 0.0584], ["Ga", 0.5022, 0.3356, 0.0595], ["Ga", 0.6676, 0.6673, 0.058], ["Ga", 0.8332, 1.0, 0.0578], ["Ga", 0.6673, 0.1664, 0.058], ["Ga", 0.8333, 0.4996, 0.0576], ["Ga", 0.9997, 0.833, 0.0571], ["Ga", 0.9991, 0.3334, 0.0577], ["N", 0.0, 0.5, 0.0722], ["N", 0.1667, 0.8333, 0.0722], ["N", 0.0, 0.0, 0.0722], ["N", 0.1667, 0.3333, 0.0722], ["N", 0.3333, 0.6667, 0.0722], ["N", 0.3333, 0.1667, 0.0722], ["N", 0.5, 0.5, 0.0722], ["N", 0.6667, 0.8333, 0.0722], ["N", 0.5, 0.0, 0.0722], ["N", 0.6667, 0.3333, 0.0722], ["N", 0.8333, 0.6667, 0.0722], ["N", 0.8333, 0.1667, 0.0722], ["Ga", 0.0, 0.5, 0.1159], ["Ga", 0.1667, 0.8333, 0.1159], ["Ga", 0.0, 0.0, 0.1159], ["Ga", 0.1667, 0.3333, 0.1159], ["Ga", 0.3333, 0.6667, 0.1159], ["Ga", 0.3333, 0.1667, 0.1159], ["Ga", 0.5, 0.5, 0.1159], ["Ga", 0.6667, 0.8333, 0.1159], ["Ga", 0.5, 0.0, 0.1159], ["Ga", 0.6667, 0.3333, 0.1159], ["Ga", 0.8333, 0.6667, 0.1159], ["Ga", 0.8333, 0.1667, 0.1159], ["N", 0.1667, 0.6667, 0.1302], ["N", 0.3333, 1.0, 0.1302], ["N", 0.1667, 0.1667, 0.1302], ["N", 0.3333, 0.5, 0.1302], ["N", 0.5, 0.8333, 0.1302], ["N", 0.5, 0.3333, 0.1302], ["N", 0.6667, 0.6667, 0.1302], ["N", 0.8333, 1.0, 0.1302], ["N", 0.6667, 0.1667, 0.1302], ["N", 0.8333, 0.5, 0.1302], ["N", 0.0, 0.8333, 0.1302], ["N", 1.0, 0.3333, 0.1302], ["Ga", 0.1667, 0.6667, 0.1738], ["Ga", 0.3333, 1.0, 0.1738], ["Ga", 0.1667, 0.1667, 0.1738], ["Ga", 0.3333, 0.5, 0.1738], ["Ga", 0.5, 0.8333, 0.1738], ["Ga", 0.5, 0.3333, 0.1738], ["Ga", 0.6667, 0.6667, 0.1738], ["Ga", 0.8333, 1.0, 0.1738], ["Ga", 0.6667, 0.1667, 0.1738], ["Ga", 0.8333, 0.5, 0.1738], ["Ga", 0.0, 0.8333, 0.1738], ["Ga", 1.0, 0.3333, 0.1738], ["N", 0.0, 0.5, 0.1881], ["N", 0.1667, 0.8333, 0.1881], ["N", 0.0, 0.0, 0.1881], ["N", 0.1667, 0.3333, 0.1881], ["N", 0.3333, 0.6667, 0.1881], ["N", 0.3333, 0.1667, 0.1881], ["N", 0.5, 0.5, 0.1881], ["N", 0.6667, 0.8333, 0.1881], ["N", 0.5, 0.0, 0.1881], ["N", 0.6667, 0.3333, 0.1881], ["N", 0.8333, 0.6667, 0.1881], ["N", 0.8333, 0.1667, 0.1881], ["Ga", 0.0, 0.5, 0.2317], ["Ga", 0.1667, 0.8333, 0.2317], ["Ga", 0.0, 0.0, 0.2317], ["Ga", 0.1667, 0.3333, 0.2317], ["Ga", 0.3333, 0.6667, 0.2317], ["Ga", 0.3333, 0.1667, 0.2317], ["Ga", 0.5, 0.5, 0.2317], ["Ga", 0.6667, 0.8333, 0.2317], ["Ga", 0.5, 0.0, 0.2317], ["Ga", 0.6667, 0.3333, 0.2317], ["Ga", 0.8333, 0.6667, 0.2317], ["Ga", 0.8333, 0.1667, 0.2317], ["N", 0.1667, 0.6667, 0.246], ["N", 0.3333, 1.0, 0.246], ["N", 0.1667, 0.1667, 0.246], ["N", 0.3333, 0.5, 0.246], ["N", 0.5, 0.8333, 0.246], ["N", 0.5, 0.3333, 0.246], ["N", 0.6667, 0.6667, 0.246], ["N", 0.8333, 1.0, 0.246], ["N", 0.6667, 0.1667, 0.246], ["N", 0.8333, 0.5, 0.246], ["N", 0.0, 0.8333, 0.246], ["N", 1.0, 0.3333, 0.246], ["H", 0.3333, 1.0, 0.2688], ["H", 0.1667, 0.1667, 0.2688], ["H", 0.3333, 0.5, 0.2688], ["H", 0.5, 0.8333, 0.2688], ["H", 0.6667, 0.6667, 0.2688], ["H", 0.6667, 0.1667, 0.2688], ["H", 0.8333, 0.5, 0.2688], ["H", 0.0, 0.8333, 0.2688], ["H", 1.0, 0.3333, 0.2688], ["O", 0.5161, 0.8524, 0.7169], ["O", 0.111, 0.6263, 0.9031], ["Zr", 0.2132, 0.4464, 0.809], ["O", 0.8237, 0.5074, 0.907], ["O", 0.6781, 0.7212, 0.7257], ["Zr", 0.0105, 0.452, 0.8675], ["O", 0.609, 0.2935, 0.9611], ["Zr", 0.3173, 0.0681, 0.8158], ["O", 0.386, 0.4776, 0.843], ["O", 0.581, 0.4015, 0.7261], ["O", 0.843, 0.3231, 0.8429], ["O", 0.3463, 0.678, 0.6708], ["O", 0.3766, 0.5224, 0.7239], ["O", 0.7903, 0.0377, 0.7265], ["Zr", 0.6822, 0.035, 0.6889], ["O", 0.5871, 0.8187, 0.902], ["O", 0.014, 0.9777, 0.6655], ["O", 0.5077, 0.5313, 0.6661], ["O", 0.165, 0.7348, 0.7218], ["O", 0.2731, 0.01, 0.8841], ["Zr", 0.3698, 0.7772, 0.8011], ["O", 0.5514, 0.9031, 0.7774], ["Zr", 0.0059, 0.1679, 0.9307], ["O", 0.8349, 0.5323, 0.7773], ["N", 0.3655, 0.8427, 0.8878], ["O", 0.6556, 0.1875, 0.7162], ["Zr", 0.8913, 0.1761, 0.8236], ["N", 0.4966, 0.1932, 0.8439], ["Zr", 0.3923, 0.6876, 0.8727], ["Zr", 0.0974, 0.0339, 0.8717], ["O", 0.0271, 0.3553, 0.9061], ["Zr", 0.5246, 0.6562, 0.9337], ["O", 0.6949, 0.0538, 0.8467], ["O", 0.1522, 0.1662, 0.9049], ["O", 0.6474, 0.3277, 0.668], ["Zr", 0.3857, 0.3806, 0.7502], ["O", 0.1805, 0.0584, 0.7832], ["Zr", 0.8222, 0.4211, 0.6977], ["O", 0.075, 0.2376, 0.7232], ["O", 0.037, 0.7883, 0.7673], ["O", 0.8234, 0.1456, 0.9581], ["Zr", 0.6476, 0.4463, 0.9321], ["Zr", 0.7351, 0.9072, 0.865], ["O", 0.8552, 0.029, 0.7823], ["O", 0.6488, 0.8303, 0.9596], ["O", 0.3523, 0.9075, 0.8325], ["Zr", 0.1397, 0.1405, 0.6925], ["O", 0.1743, 0.608, 0.7862], ["Zr", 0.9995, 0.6929, 0.9323], ["La", 0.1471, 0.4604, 0.6972], ["O", 0.2532, 0.1827, 0.8432], ["N", 0.5373, 0.7772, 0.8393], ["Zr", 0.9164, 0.2263, 0.7509], ["Zr", 0.6622, 0.0007, 0.9327], ["Zr", 0.512, 0.0318, 0.8646], ["Zr", 0.4814, 0.2143, 0.6985], ["O", 0.8254, 0.6327, 0.9584], ["Zr", 0.693, 0.8765, 0.7556], ["O", 0.5013, 0.984, 0.9599], ["Zr", 0.2038, 0.9618, 0.7484], ["Zr", 0.028, 0.6043, 0.757], ["Zr", 0.3401, 0.8497, 0.6953], ["O", 0.7655, 0.7528, 0.8447], ["Zr", 0.1694, 0.5131, 0.9338], ["N", 0.9556, 0.413, 0.7319], ["O", 0.0799, 0.3382, 0.8441], ["O", 0.1586, 0.2994, 0.6655], ["O", 0.6573, 0.8547, 0.6671], ["O", 0.4825, 0.3066, 0.9061], ["O", 0.3253, 0.1681, 0.6678], ["O", 0.4985, 0.0081, 0.6671], ["O", 0.3055, 0.2037, 0.7247], ["O", 0.032, 0.543, 0.9595], ["La", 0.6872, 0.3461, 0.8096], ["N", 0.9351, 0.0363, 0.8454], ["O", 0.1827, 0.8369, 0.6658], ["O", 0.3287, 0.9131, 0.7767], ["O", 0.7225, 0.7381, 0.7822], ["O", 0.875, 0.6096, 0.72], ["O", 0.6282, 0.4835, 0.8451], ["O", 0.3486, 0.6437, 0.9598], ["O", 0.4771, 0.1799, 0.7818], ["O", 0.5259, 0.5052, 0.9601], ["O", 0.7345, 0.1932, 0.7771], ["O", 0.2127, 0.6184, 0.8468], ["Zr", 0.437, 0.3272, 0.8632], ["O", 0.2605, 0.3335, 0.7837], ["Zr", 0.817, 0.6357, 0.8735], ["Zr", 0.5671, 0.6185, 0.82], ["N", 0.9944, 0.8066, 0.8939], ["O", 0.0612, 0.9429, 0.7173], ["O", 0.5533, 0.4732, 0.781], ["O", 0.0141, 0.3135, 0.7896], ["O", 0.9621, 0.6065, 0.8523], ["Zr", 0.5377, 0.07, 0.7573], ["La", 0.9509, 0.8909, 0.8032], ["La", 0.3738, 0.0608, 0.9301], ["O", 0.8339, 0.1845, 0.6667], ["O", 0.8333, 0.0329, 0.905], ["O", 0.3461, 0.5495, 0.9076], ["O", 0.1618, 0.8471, 0.9566], ["N", 0.3871, 0.0217, 0.7214], ["N", 0.9822, 0.5086, 0.6704], ["Zr", 0.1739, 0.795, 0.868], ["O", 0.0183, 0.0413, 0.9599], ["O", 0.5879, 0.1, 0.9062], ["O", 0.6449, 0.6057, 0.9055], ["Zr", 0.5246, 0.673, 0.6931], ["Zr", 0.9986, 0.7752, 0.6884], ["Zr", 0.7157, 0.5821, 0.7508], ["O", 0.1408, 0.3433, 0.959], ["O", 0.8319, 0.6814, 0.6649], ["O", 0.1211, 0.9071, 0.8363], ["O", 0.4087, 0.6161, 0.7931]]}, "structure_after_r2scan": {"lattice_angstrom": [[9.567, 5.524, 0.0], [-9.567, 5.524, 0.0], [0.0, 0.0, 44.829]], "sites_fractional": [["Ga", 0.9965, 0.5015, 0.6284], ["Ga", 0.1692, 0.8345, 0.6238], ["Ga", 0.0003, 0.9964, 0.6249], ["Ga", 0.1656, 0.3298, 0.6247], ["Ga", 0.3344, 0.6675, 0.6272], ["Ga", 0.332, 0.1679, 0.626], ["Ga", 0.5013, 0.5032, 0.626], ["Ga", 0.6686, 0.8363, 0.6259], ["Ga", 0.5006, 0.0025, 0.6248], ["Ga", 0.6647, 0.3345, 0.6263], ["Ga", 0.8313, 0.6665, 0.6242], ["Ga", 0.8372, 0.1718, 0.625], ["N", 0.1677, 0.6655, 0.6122], ["N", 0.335, 0.0033, 0.6113], ["N", 0.1662, 0.1645, 0.6107], ["N", 0.3322, 0.5007, 0.6122], ["N", 0.4993, 0.8338, 0.6119], ["N", 0.4985, 0.3349, 0.612], ["N", 0.6665, 0.6703, 0.6109], ["N", 0.8353, 0.002, 0.6117], ["N", 0.6672, 0.169, 0.6115], ["N", 0.8305, 0.4987, 0.6114], ["N", 0.0016, 0.8316, 0.6103], ["N", 0.0023, 0.3379, 0.6116], ["Ga", 0.1666, 0.6655, 0.5685], ["Ga", 0.3336, 0.0008, 0.5678], ["Ga", 0.1668, 0.1663, 0.5677], ["Ga", 0.3333, 0.5005, 0.5684], ["Ga", 0.4996, 0.8329, 0.5683], ["Ga", 0.5, 0.3337, 0.5684], ["Ga", 0.6666, 0.6673, 0.5679], ["Ga", 0.8336, 0.0002, 0.5681], ["Ga", 0.6669, 0.1674, 0.5681], ["Ga", 0.8332, 0.4995, 0.5682], ["Ga", 0.0001, 0.8331, 0.5674], ["Ga", 0.0005, 0.3346, 0.5683], ["N", 0.0, 0.5, 0.5537], ["N", 0.1667, 0.8333, 0.5537], ["N", 0.0, 0.0, 0.5537], ["N", 0.1667, 0.3333, 0.5537], ["N", 0.3333, 0.6667, 0.5537], ["N", 0.3333, 0.1667, 0.5537], ["N", 0.5, 0.5, 0.5537], ["N", 0.6667, 0.8333, 0.5537], ["N", 0.5, 0.0, 0.5537], ["N", 0.6667, 0.3333, 0.5537], ["N", 0.8333, 0.6667, 0.5537], ["N", 0.8333, 0.1667, 0.5537], ["Ga", 0.0, 0.5, 0.51], ["Ga", 0.1667, 0.8333, 0.51], ["Ga", 0.0, 0.0, 0.51], ["Ga", 0.1667, 0.3333, 0.51], ["Ga", 0.3333, 0.6667, 0.51], ["Ga", 0.3333, 0.1667, 0.51], ["Ga", 0.5, 0.5, 0.51], ["Ga", 0.6667, 0.8333, 0.51], ["Ga", 0.5, 0.0, 0.51], ["Ga", 0.6667, 0.3333, 0.51], ["Ga", 0.8333, 0.6667, 0.51], ["Ga", 0.8333, 0.1667, 0.51], ["N", 0.1667, 0.6667, 0.4957], ["N", 0.3333, 1.0, 0.4957], ["N", 0.1667, 0.1667, 0.4957], ["N", 0.3333, 0.5, 0.4957], ["N", 0.5, 0.8333, 0.4957], ["N", 0.5, 0.3333, 0.4957], ["N", 0.6667, 0.6667, 0.4957], ["N", 0.8333, 1.0, 0.4957], ["N", 0.6667, 0.1667, 0.4957], ["N", 0.8333, 0.5, 0.4957], ["N", 0.0, 0.8333, 0.4957], ["N", 1.0, 0.3333, 0.4957], ["Ga", 0.1667, 0.6667, 0.4521], ["Ga", 0.3333, 1.0, 0.4521], ["Ga", 0.1667, 0.1667, 0.4521], ["Ga", 0.3333, 0.5, 0.4521], ["Ga", 0.5, 0.8333, 0.4521], ["Ga", 0.5, 0.3333, 0.4521], ["Ga", 0.6667, 0.6667, 0.4521], ["Ga", 0.8333, 1.0, 0.4521], ["Ga", 0.6667, 0.1667, 0.4521], ["Ga", 0.8333, 0.5, 0.4521], ["Ga", 0.0, 0.8333, 0.4521], ["Ga", 1.0, 0.3333, 0.4521], ["N", 0.0, 0.5, 0.4378], ["N", 0.1667, 0.8333, 0.4378], ["N", 0.0, 0.0, 0.4378], ["N", 0.1667, 0.3333, 0.4378], ["N", 0.3333, 0.6667, 0.4378], ["N", 0.3333, 0.1667, 0.4378], ["N", 0.5, 0.5, 0.4378], ["N", 0.6667, 0.8333, 0.4378], ["N", 0.5, 0.0, 0.4378], ["N", 0.6667, 0.3333, 0.4378], ["N", 0.8333, 0.6667, 0.4378], ["N", 0.8333, 0.1667, 0.4378], ["Ga", 0.0, 0.5, 0.3941], ["Ga", 0.1667, 0.8333, 0.3941], ["Ga", 0.0, 0.0, 0.3941], ["Ga", 0.1667, 0.3333, 0.3941], ["Ga", 0.3333, 0.6667, 0.3941], ["Ga", 0.3333, 0.1667, 0.3941], ["Ga", 0.5, 0.5, 0.3941], ["Ga", 0.6667, 0.8333, 0.3941], ["Ga", 0.5, 0.0, 0.3941], ["Ga", 0.6667, 0.3333, 0.3941], ["Ga", 0.8333, 0.6667, 0.3941], ["Ga", 0.8333, 0.1667, 0.3941], ["N", 0.1667, 0.6667, 0.3799], ["N", 0.3333, 1.0, 0.3799], ["N", 0.1667, 0.1667, 0.3799], ["N", 0.3333, 0.5, 0.3799], ["N", 0.5, 0.8333, 0.3799], ["N", 0.5, 0.3333, 0.3799], ["N", 0.6667, 0.6667, 0.3799], ["N", 0.8333, 1.0, 0.3799], ["N", 0.6667, 0.1667, 0.3799], ["N", 0.8333, 0.5, 0.3799], ["N", 0.0, 0.8333, 0.3799], ["N", 1.0, 0.3333, 0.3799], ["H", 0.3333, 1.0, 0.3571], ["H", 0.1667, 0.1667, 0.3571], ["H", 0.3333, 0.5, 0.3571], ["H", 0.5, 0.8333, 0.3571], ["H", 0.6667, 0.6667, 0.3571], ["H", 0.6667, 0.1667, 0.3571], ["H", 0.8333, 0.5, 0.3571], ["H", 0.0, 0.8333, 0.3571], ["H", 1.0, 0.3333, 0.3571], ["Ga", 0.0016, 0.5028, 0.9998], ["Ga", 0.1656, 0.8325, 0.9979], ["Ga", 0.9982, 0.9984, 0.9989], ["Ga", 0.1654, 0.3347, 0.9998], ["Ga", 0.3368, 0.6668, 0.9999], ["Ga", 0.3335, 0.1686, 0.009], ["Ga", 0.5015, 0.4998, 0.0009], ["Ga", 0.667, 0.8335, 0.0006], ["Ga", 0.5026, 0.997, 0.0002], ["Ga", 0.6629, 0.3258, 0.0001], ["Ga", 0.8312, 0.662, 0.999], ["Ga", 0.8332, 0.1647, 0.9993], ["N", 0.1705, 0.6702, 0.014], ["N", 0.3334, 0.9995, 0.0136], ["N", 0.1655, 0.1679, 0.0147], ["N", 0.3337, 0.4974, 0.0145], ["N", 0.5, 0.8314, 0.0153], ["N", 0.5011, 0.3346, 0.0159], ["N", 0.6685, 0.6669, 0.0144], ["N", 0.8336, 0.9992, 0.0146], ["N", 0.6672, 0.1635, 0.0147], ["N", 0.8309, 0.4951, 0.0139], ["N", 0.9989, 0.8313, 0.0132], ["N", 0.9982, 0.3336, 0.0139], ["Ga", 0.1675, 0.6672, 0.0574], ["Ga", 0.3332, 0.9972, 0.0583], ["Ga", 0.164, 0.167, 0.0587], ["Ga", 0.3332, 0.4998, 0.0578], ["Ga", 0.5, 0.8326, 0.0581], ["Ga", 0.5024, 0.3358, 0.0593], ["Ga", 0.6678, 0.6675, 0.0577], ["Ga", 0.833, 1.0, 0.0576], ["Ga", 0.6674, 0.1663, 0.0578], ["Ga", 0.8335, 0.4996, 0.0574], ["Ga", 0.9995, 0.8328, 0.057], ["Ga", 0.999, 0.3334, 0.0574], ["N", 0.0, 0.5, 0.0722], ["N", 0.1667, 0.8333, 0.0722], ["N", 0.0, 0.0, 0.0722], ["N", 0.1667, 0.3333, 0.0722], ["N", 0.3333, 0.6667, 0.0722], ["N", 0.3333, 0.1667, 0.0722], ["N", 0.5, 0.5, 0.0722], ["N", 0.6667, 0.8333, 0.0722], ["N", 0.5, 0.0, 0.0722], ["N", 0.6667, 0.3333, 0.0722], ["N", 0.8333, 0.6667, 0.0722], ["N", 0.8333, 0.1667, 0.0722], ["Ga", 0.0, 0.5, 0.1159], ["Ga", 0.1667, 0.8333, 0.1159], ["Ga", 0.0, 0.0, 0.1159], ["Ga", 0.1667, 0.3333, 0.1159], ["Ga", 0.3333, 0.6667, 0.1159], ["Ga", 0.3333, 0.1667, 0.1159], ["Ga", 0.5, 0.5, 0.1159], ["Ga", 0.6667, 0.8333, 0.1159], ["Ga", 0.5, 0.0, 0.1159], ["Ga", 0.6667, 0.3333, 0.1159], ["Ga", 0.8333, 0.6667, 0.1159], ["Ga", 0.8333, 0.1667, 0.1159], ["N", 0.1667, 0.6667, 0.1302], ["N", 0.3333, 1.0, 0.1302], ["N", 0.1667, 0.1667, 0.1302], ["N", 0.3333, 0.5, 0.1302], ["N", 0.5, 0.8333, 0.1302], ["N", 0.5, 0.3333, 0.1302], ["N", 0.6667, 0.6667, 0.1302], ["N", 0.8333, 1.0, 0.1302], ["N", 0.6667, 0.1667, 0.1302], ["N", 0.8333, 0.5, 0.1302], ["N", 0.0, 0.8333, 0.1302], ["N", 1.0, 0.3333, 0.1302], ["Ga", 0.1667, 0.6667, 0.1738], ["Ga", 0.3333, 1.0, 0.1738], ["Ga", 0.1667, 0.1667, 0.1738], ["Ga", 0.3333, 0.5, 0.1738], ["Ga", 0.5, 0.8333, 0.1738], ["Ga", 0.5, 0.3333, 0.1738], ["Ga", 0.6667, 0.6667, 0.1738], ["Ga", 0.8333, 1.0, 0.1738], ["Ga", 0.6667, 0.1667, 0.1738], ["Ga", 0.8333, 0.5, 0.1738], ["Ga", 0.0, 0.8333, 0.1738], ["Ga", 1.0, 0.3333, 0.1738], ["N", 0.0, 0.5, 0.1881], ["N", 0.1667, 0.8333, 0.1881], ["N", 0.0, 0.0, 0.1881], ["N", 0.1667, 0.3333, 0.1881], ["N", 0.3333, 0.6667, 0.1881], ["N", 0.3333, 0.1667, 0.1881], ["N", 0.5, 0.5, 0.1881], ["N", 0.6667, 0.8333, 0.1881], ["N", 0.5, 0.0, 0.1881], ["N", 0.6667, 0.3333, 0.1881], ["N", 0.8333, 0.6667, 0.1881], ["N", 0.8333, 0.1667, 0.1881], ["Ga", 0.0, 0.5, 0.2317], ["Ga", 0.1667, 0.8333, 0.2317], ["Ga", 0.0, 0.0, 0.2317], ["Ga", 0.1667, 0.3333, 0.2317], ["Ga", 0.3333, 0.6667, 0.2317], ["Ga", 0.3333, 0.1667, 0.2317], ["Ga", 0.5, 0.5, 0.2317], ["Ga", 0.6667, 0.8333, 0.2317], ["Ga", 0.5, 0.0, 0.2317], ["Ga", 0.6667, 0.3333, 0.2317], ["Ga", 0.8333, 0.6667, 0.2317], ["Ga", 0.8333, 0.1667, 0.2317], ["N", 0.1667, 0.6667, 0.246], ["N", 0.3333, 1.0, 0.246], ["N", 0.1667, 0.1667, 0.246], ["N", 0.3333, 0.5, 0.246], ["N", 0.5, 0.8333, 0.246], ["N", 0.5, 0.3333, 0.246], ["N", 0.6667, 0.6667, 0.246], ["N", 0.8333, 1.0, 0.246], ["N", 0.6667, 0.1667, 0.246], ["N", 0.8333, 0.5, 0.246], ["N", 0.0, 0.8333, 0.246], ["N", 1.0, 0.3333, 0.246], ["H", 0.3333, 1.0, 0.2688], ["H", 0.1667, 0.1667, 0.2688], ["H", 0.3333, 0.5, 0.2688], ["H", 0.5, 0.8333, 0.2688], ["H", 0.6667, 0.6667, 0.2688], ["H", 0.6667, 0.1667, 0.2688], ["H", 0.8333, 0.5, 0.2688], ["H", 0.0, 0.8333, 0.2688], ["H", 1.0, 0.3333, 0.2688], ["O", 0.5136, 0.8496, 0.7163], ["O", 0.1136, 0.6229, 0.9032], ["Zr", 0.2144, 0.4483, 0.8092], ["O", 0.8271, 0.5074, 0.9071], ["O", 0.6809, 0.7254, 0.7261], ["Zr", 0.0118, 0.449, 0.8678], ["O", 0.6096, 0.293, 0.9611], ["Zr", 0.3203, 0.0678, 0.8156], ["O", 0.3894, 0.4764, 0.843], ["O", 0.5833, 0.4052, 0.726], ["O", 0.8448, 0.3209, 0.8435], ["O", 0.346, 0.6775, 0.6705], ["O", 0.3774, 0.5209, 0.7238], ["O", 0.7865, 0.0387, 0.7274], ["Zr", 0.6805, 0.0333, 0.6895], ["O", 0.5876, 0.8169, 0.9021], ["O", 0.0165, 0.979, 0.6653], ["O", 0.5102, 0.5344, 0.6659], ["O", 0.1652, 0.734, 0.7212], ["O", 0.2805, 0.0107, 0.8835], ["Zr", 0.3704, 0.7767, 0.801], ["O", 0.551, 0.9033, 0.7774], ["Zr", 0.0066, 0.1644, 0.9309], ["O", 0.837, 0.5338, 0.7773], ["N", 0.3662, 0.8397, 0.8872], ["O", 0.6554, 0.19, 0.7156], ["Zr", 0.896, 0.1756, 0.8242], ["N", 0.5003, 0.1926, 0.8434], ["Zr", 0.3941, 0.6846, 0.8727], ["Zr", 0.1032, 0.0344, 0.8717], ["O", 0.0304, 0.3518, 0.9064], ["Zr", 0.5268, 0.6554, 0.9335], ["O", 0.6997, 0.0526, 0.8468], ["O", 0.1539, 0.1606, 0.906], ["O", 0.6479, 0.3288, 0.6678], ["Zr", 0.3889, 0.3817, 0.7508], ["O", 0.1827, 0.0612, 0.7836], ["Zr", 0.8222, 0.4239, 0.6978], ["O", 0.0716, 0.2366, 0.7229], ["O", 0.0366, 0.7916, 0.7665], ["O", 0.8241, 0.1458, 0.9582], ["Zr", 0.6506, 0.446, 0.9319], ["Zr", 0.7377, 0.9065, 0.8653], ["O", 0.8575, 0.0304, 0.7831], ["O", 0.6496, 0.8297, 0.9596], ["O", 0.3561, 0.9088, 0.8322], ["Zr", 0.141, 0.143, 0.6927], ["O", 0.1777, 0.6104, 0.7856], ["Zr", 0.0031, 0.692, 0.9322], ["La", 0.1488, 0.4627, 0.6977], ["O", 0.2563, 0.1827, 0.8435], ["N", 0.5397, 0.7772, 0.8397], ["Zr", 0.9179, 0.229, 0.7512], ["Zr", 0.6627, 0.9999, 0.9327], ["Zr", 0.5142, 0.0296, 0.8641], ["Zr", 0.4829, 0.2181, 0.6988], ["O", 0.8287, 0.6328, 0.9583], ["Zr", 0.6958, 0.8783, 0.7568], ["O", 0.5019, 0.9842, 0.9598], ["Zr", 0.2065, 0.9665, 0.7487], ["Zr", 0.0299, 0.6076, 0.757], ["Zr", 0.3398, 0.8495, 0.6954], ["O", 0.768, 0.7516, 0.8452], ["Zr", 0.1714, 0.5099, 0.9337], ["N", 0.9562, 0.4152, 0.7317], ["O", 0.0831, 0.338, 0.8444], ["O", 0.1583, 0.3009, 0.6655], ["O", 0.6577, 0.8538, 0.6672], ["O", 0.4873, 0.3069, 0.906], ["O", 0.3269, 0.1706, 0.6677], ["O", 0.4982, 0.0062, 0.6668], ["O", 0.3067, 0.2062, 0.7247], ["O", 0.0337, 0.5404, 0.9594], ["La", 0.6906, 0.3466, 0.8092], ["N", 0.9386, 0.035, 0.8461], ["O", 0.1816, 0.8355, 0.6656], ["O", 0.3285, 0.9142, 0.7767], ["O", 0.7251, 0.7386, 0.7827], ["O", 0.8774, 0.6134, 0.72], ["O", 0.6324, 0.4834, 0.8449], ["O", 0.3499, 0.643, 0.9597], ["O", 0.4777, 0.1825, 0.781], ["O", 0.5278, 0.5044, 0.9601], ["O", 0.7339, 0.1935, 0.7764], ["O", 0.2163, 0.6179, 0.846], ["Zr", 0.4414, 0.3266, 0.8631], ["O", 0.2609, 0.3357, 0.7835], ["Zr", 0.8207, 0.634, 0.8733], ["Zr", 0.5698, 0.6182, 0.8201], ["N", 0.9986, 0.8048, 0.8938], ["O", 0.0652, 0.9473, 0.7171], ["O", 0.5564, 0.4751, 0.7813], ["O", 0.0153, 0.3159, 0.7899], ["O", 0.9658, 0.6049, 0.8522], ["Zr", 0.5379, 0.0706, 0.7572], ["La", 0.9537, 0.891, 0.8034], ["La", 0.3745, 0.0613, 0.9294], ["O", 0.8305, 0.175, 0.666], ["O", 0.8339, 0.032, 0.9055], ["O", 0.348, 0.5467, 0.9078], ["O", 0.164, 0.8468, 0.9567], ["N", 0.388, 0.0229, 0.7211], ["N", 0.9805, 0.5033, 0.6701], ["Zr", 0.1754, 0.792, 0.8674], ["O", 0.015, 0.0338, 0.9598], ["O", 0.5889, 0.0968, 0.9058], ["O", 0.6476, 0.6051, 0.9057], ["Zr", 0.5255, 0.6727, 0.6938], ["Zr", 0.0009, 0.7791, 0.6887], ["Zr", 0.7186, 0.585, 0.7511], ["O", 0.144, 0.3401, 0.959], ["O", 0.8365, 0.6804, 0.6646], ["O", 0.125, 0.9069, 0.8362], ["O", 0.4114, 0.6168, 0.7932]]}, "definitions": "The barrier for holes is the channel's valence edge less the insulator's, and that for electrons is the insulator's conduction edge less the channel's. By our own rule, the glass's valence edge passes over one filled level for every 20 anions, which in oxides usually puts it 0.2 to 0.7 eV under the highest, and with nitrogen can put it further. Its conduction edge passes over up to as many empty levels that are spread over fewer than ten atoms.", "run_times": ["r²SCAN and HSE06 on the channel's crystal (4 atoms): 11 s on 16 vCPUs (Intel Xeon).", "melt, quench and vibrations of the glass with PET-MAD, 6 runs (100 atoms): 1,982 to 2,131 s each on 4 vCPUs (AMD EPYC).", "r²SCAN relaxation of the glass in the DFT code, 6 runs (100 atoms): 198 to 574 s each on 16 vCPUs (AMD EPYC, Intel Xeon).", "levels of the glass in the DFT code, once with HSE06 and twice with dielectric-dependent PBE0, 6 runs (100 atoms): 245 to 696 s each on 16 vCPUs (AMD EPYC, Intel Xeon).", "melt and quench of the insulator on the channel with PET-MAD, 10 runs (282 atoms): 666 to 2,297 s each on 16 vCPUs (AMD EPYC, Intel Xeon).", "r²SCAN relaxation of the stack in the DFT code, 10 runs (372 atoms): 451 to 1,053 s each on 16 vCPUs (AMD EPYC, Intel Xeon)."]}